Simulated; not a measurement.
{"formula": "LiPdPt6", "space_group": "Fm-3m", "property": "orbital make-up of the electronic states", "method": {"name": "r²SCAN, with Löwdin's projections of the states", "program": "our DFT code", "known_error": "In our tests on 61 crystals, our DFT code and VASP agreed within 0.05 eV on a centre and 1 point on a share nine times in ten, but another choice of orbitals often changes a share by 10 to 60% of itself, and typically moves a centre by 0.1 eV, or by 0.3 for an early metal's d and 0.7 for a metal's p."}, "notes": ["Our DFT code projects the states on free atoms' orbitals, made orthogonal by Löwdin's method, and our own script averages over energy, so counts and shares are approximate.", "A shell's centre is the mean energy of the middle 80% of its filled states, over all its element's atoms, and its marks are the means around their 10% and 90% points. Its count includes its share of the bonds, so a formally empty shell has one too.", "Energies are from the Fermi level, and states are counted down to −12 eV. A shell may have gaps between its marks, so its centre is a mean and needn't be a level. Weight in a distant band can pull a mark far out, and the centre too.", "Densities of states are of both spins, and are converged to about 5%, except beside narrow peaks and in dips. Those at the Fermi level are averaged over about 0.1 eV, so beside a steep edge they take in its tail.", "The rest of the states lies in shells that aren't named, such as most elements' outer s, or in no orbital, as between the atoms. Most metals' empty p shells aren't projected on, so their neighbours' counts and shares take in part of that weight.", "These states are calculated without spin–orbit coupling, which would split Pt 5d."], "values": {"filled_shells": {"Pd 4d": {"electrons_per_atom": 9.2, "centre_eV": -3.16, "lower_mark_eV": -5.8, "upper_mark_eV": -0.7}, "Pt 5d": {"electrons_per_atom": 9.0, "centre_eV": -3.34, "lower_mark_eV": -5.8, "upper_mark_eV": -0.9}}, "states_at_the_fermi_level_per_eV_per_atom": 1.05, "mean_states_per_eV_per_atom_in_ranges_from_the_fermi_level": {"−1.5 to 0 eV": 1.07, "−0.3 to 0 eV": 1.04, "0 to 0.3 eV": 0.92, "0 to 1.5 eV": 0.51}, "shares_at_the_fermi_level_percent": {"Pt 5d": 77, "Pd 4d": 16, "the rest": 6}, "states_at_the_fermi_level_per_eV_per_atom_of_its_element": {"Pd 4d": 1.37, "Pt 5d": 1.08}}, "structure": {"cell": {"a": 7.782}, "sites": [["Li", "4a", 0, 0, 0], ["Pd", "4b", 0.5, 0.5, 0.5], ["Pt", "24d", 0, 0.25, 0.25]], "relaxed_in": "r²SCAN", "starting_structure": "a calculated one from the Open Quantum Materials Database"}, "ground_state": {"method": "r²SCAN", "program": "our DFT code", "energy_above_hull_meV_per_atom": 0, "magnetic_order": "none"}, "notes_on_the_results": {"notes": ["Within 1.5 eV of the Fermi level the density of states, per eV and atom and averaged over about 0.1 eV, is highest (1.28) at −1.35 eV. Within 1.5 eV of the Fermi level it is lowest (0.24) at +1.05 eV."]}, "run_times": {"this_property": ["Our DFT code, r²SCAN single point with density of states (8 atoms, 8×8×8 k-mesh, 15×15×15 k-mesh for the density of states): 33 s on 4 vCPUs (Intel Xeon)."]}}